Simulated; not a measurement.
{"formula": "BaSnSi3O9", "space_group": "P-6c2", "property": "point defect", "of": {"defect": "Sb on Sn's site"}, "method": {"name": "r²SCAN supercell at one k-point, searched from several starting structures in PBEsol, relaxed in VASP, given its energies by single points in our DFT code, corrected for its size, and set against HSE06's band edges", "program": "VASP 6.6.1 for the supercells' structures, with our DFT code for their energies, our DFT code for the band edges and the permittivity, and pydefect 0.10.1 for the correction", "known_error": "Twenty donors' levels were 0.15 eV from measured ones on average, but the seven deeper than 0.1 eV were 0.4 off and the worst 1.4; formation energies were 0.5 eV off for Schottky and Frenkel pairs, nearly all in halides, and a like calculation of neutral oxygen vacancies was 0.8 eV off. All those tests but the oxygen vacancies' had VASP's energies for the supercells, and not our DFT code's. The cells weren't relaxed again in our DFT code, which would usually change the energies only slightly. A capture's relaxation and emission peak are more sensitive to that."}, "notes": ["Charges from +1 to −1 were calculated, in a supercell of 84 atoms whose images lie 9.9 Å apart. There, at one mean-value k-point, away from Γ, VASP relaxed ten defect structures with PBEsol, and then, with r²SCAN, the best at each charge that the defect held. A relaxation stops, often at its first step in the second functional, once it is predicted to gain under 4 meV more in the first or 8 meV in the second, and that gain is counted. One that runs out of steps may have up to 50 meV left. The size correction (after Kumagai and Oba) uses a static permittivity of 7.2 to 8.1 by axis.", "The remaining notes are on the crystal's structure and ground state.", "The gap in r²SCAN is typically 20 to 30% too narrow, by our tests."], "caution": "Some of these results are doubtful; see the notes after them.", "values": {"host_band_gap_eV": 5.8, "stable_charges": [1, -1], "transition_levels": [{"charges": "+1/-1", "above_valence_band_eV": 4.32, "below_conduction_band_eV": 1.48}], "formation_energy_with_fermi_level_at_valence_band_top_eV": {"+1": -3.23, "0": 1.28, "-1": 5.41}, "formation_energy_with_fermi_level_in_mid_gap_eV": -0.33, "growth_for_these_energies": {"favours_the_defect": "most", "chemical_potentials_from_elements_at_0_K_eV": {"Sb": -0.25, "Sn": -1.64}, "in_equilibrium_with": ["solid SiO₂ from the Materials Project", "solid BaSi₂O₅ from the Materials Project", "solid BaSb₂O₆ from the Materials Project", "solid Sb₂Si₃O₉ from the Materials Project"]}, "capture_of_a_carrier": {"charge_before": -1, "captures": "hole", "zero_phonon_line_eV": 4.13, "relaxation_energy_eV": 1.46, "mean_phonon_energy_meV": 73, "huang_rhys_factor": 20.0, "classical_barrier_to_nonradiative_capture_eV": 1.22, "emission_peak_if_radiative_eV": 2.67, "emission_width_at_300_K_eV": 0.82}}, "structure": {"cell": {"a": 6.753, "c": 9.888}, "sites": [["Ba", "2a", 0, 0, 0], ["Sn", "2c", "1/3", "2/3", 0], ["Si", "6k", 0.4479, 0.0503, 0.25], ["O", "6k", 0.4173, 0.2774, 0.25], ["O", "12l", 0.0873, 0.41, 0.1144]], "relaxed_in": "r²SCAN", "starting_structure": "a measured one from the Crystallography Open Database"}, "ground_state": {"method": "r²SCAN", "program": "our DFT code", "energy_above_hull_meV_per_atom": 0, "magnetic_order": "none"}, "notes_on_the_results": {"notes": ["Aligned by the mean electrostatic potential, HSE06's valence-band top lies 0.86 eV below r²SCAN's, and its conduction-band bottom 0.29 eV above r²SCAN's, whose gap is 4.65 eV with the supercell's settings. These values leave out spin–orbit coupling, which hardly changes the ground state's gap. Unless it is said below, a deep level stays put while those edges move, so its depth changes by that edge's shift.", "The formation energies and levels are from single points in our DFT code with r²SCAN, at the same k-point, on the structures that VASP relaxed: the perfect cell's and the defect's at charges of +1, 0 and −1. The elements' energies are our DFT code's too, as the chemical potentials are. The structures, the spins, the orbitals that decide which states count and the relaxation that follows a capture are VASP's. So are r²SCAN's own gap and band edges above, and the energy by which the perfect crystal traps a carrier, which therefore compares only roughly with the energies here.", "The level (+1/−1) takes more than one electron at once (negative U), and there the charge 0 lies 0.19 eV higher.", "At a charge of +1, it has 6 O at 1.96 Å, where Sn had 6 O at 2.04 Å. At a charge of −1, it has 6 O at 2.24 Å, where Sn had 6 O at 2.04 Å.", "At a charge of −1 the defect can capture a hole from the valence-band top, which frees 4.13 eV. The atoms then move, by 2.7 amu^½ Å in mass-weighted distance, and give 1.46 eV to phonons, so the emission peaks at 2.67 eV. Of that relaxation, 0.42 eV is the correction for the cell's size, mostly for the ions' polarisation beyond it. The motion and its forces are only those within the cell. By the forces that set off that motion, the phonons' mean energy is 73 meV, and so the Huang–Rhys factor is 20. That makes the band 0.77 eV wide at half its height in the cold, and 0.82 eV at 300 K. The two states' parabolas cross 1.2 eV up, which is the classical barrier to capture without light. Any error in HSE06's gap passes into these energies. This capture is at the level (0/−1), 4.13 eV above the valence-band top and 1.67 eV below the conduction-band bottom. That isn't among the levels above, since the state at a charge of 0 misses being stable by 0.19 eV where it comes nearest. In that state, with one unpaired electron and 36% of the atoms' spin on one Sb, it has 6 O at 2.10 Å, where Sn had 6 O at 2.04 Å. Stiff modes rule the phonons' mean energy, so the Huang–Rhys factor is a lower bound. The hole is taken from its band's edge, though by this method it first traps itself in this crystal, by 0.74 eV, which would lower the zero-phonon line by as much. In our tests in GaN, this method's emission peaks were 0.15 to 0.9 eV too low.", "O₂ is taken as no richer than at 1000 K and 1 bar, and all else is at 0 K. With the Fermi level less than 3.23 eV above the valence-band top, or less than 0.39 eV below the conduction-band bottom, its energy is below zero, so it would form until it had pushed the Fermi level back.", "Only the nearest neighbours are listed, so longer bonds may be left out. HSE06 often makes so wide a gap too narrow, by a few tenths of an eV or, in the widest, by over 2 eV, so levels may lie further from one edge or both than is given, and one just inside the true gap may be missed. The edges' error also passes into the formation energies of charged states, and of those with a shallow or localised carrier."]}, "run_times": {"this_property": ["Our DFT code, r²SCAN single point (28 atoms, 48 k-points): 6 s on 16 vCPUs (AMD EPYC).", "Our DFT code, r²SCAN single point, 4 runs (84 atoms, 1 k-point): from 24 s to 50 s (spin-polarised) on 4 vCPUs (Intel Xeon), summing to 2.5 min.", "Our DFT code, HSE06 single point with band energies (28 atoms, 18 k-points, bands at 1 k-point): 85 s on 16 vCPUs (AMD EPYC).", "Our DFT code, r²SCAN single point with band energies (28 atoms, 75 k-points, bands at 4 k-points): 21 s on 4 vCPUs (AMD EPYC).", "Our DFT code, r²SCAN DFPT Γ-point phonons, permittivity and Born charges with their ground state (28 atoms, 48 k-points, further k-points of its own for the field's response): 3.0 min on 4 vCPUs (AMD EPYC 9R45).", "pydefect, finite-size charge corrections, 10 runs: 3 to 4 s each on 4 vCPUs (AMD EPYC), summing to 33 s.", "Its runs, timed or not, include those on the perfect crystal, and any on an element, but not those behind its hull of competing phases."]}}